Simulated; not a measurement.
{"formula": "Ba2MgAg3", "space_group": "Fmmm", "property": "relaxed structure and formation energy", "method": {"name": "r²SCAN", "program": "dft", "known_error": "On alloys and other crystals with few anions or none in our tests, it missed measured formation enthalpies by 0.05 eV per atom and volumes by 1.5% on average. Its competing phases and elements may have used any of our builds. Put on one zero, their energies agreed within 0.13 meV per atom in nine of ten, but about one magnetic run in fifty ended in another state."}, "notes": ["A learned potential took the relaxation's first steps, and DFT finished it. No distortion of lower symmetry was looked for, except any that an order of spins or orbitals brings, so the crystal may be unstable against one.", "The hull is built from a list of measured and predicted phases of these elements, in the same method. Most of those were relaxed by a learned potential and then loosely by DFT, which in a few left the potential's cell as it was.", "In our tests the cohesive energies of 22 transition metals missed by 0.4 eV per atom on average, and a compound carries its elements' errors in proportion.", "The states at the Fermi level are averaged over about 0.1 eV.", "A label such as Ba1 counts that element's sites, in the structure's order.", "The formation energy is relative to bcc Ba, hcp Mg and fcc Ag.", "Our list of phases has no other structure of this formula, so none was compared."], "values": {"formation_energy_eV_per_atom": -0.203, "energy_above_hull_meV_per_atom": 51, "cohesive_energy_eV_per_atom": 2.6, "band_gap_eV": 0.0, "states_at_fermi_level_per_eV_per_atom": 0.69, "unenhanced_sommerfeld_coefficient_mJ_per_K2_per_mol_of_atoms": 1.63, "density_g_per_cm3": 5.5, "volume_Å3_per_atom": 31.35, "magnetic_order": "none", "dimensions_of_bonding": 3, "is_polar": false, "nearest_neighbours_Å": {"Mg–Ag": 2.79, "Ba–Ag": 3.59}, "neighbours": {"Ba1": "8 Ag (4 at 3.61 and 4 at 3.62 Å) and 4 Mg at 3.63 Å", "Ba2": "10 Ag (2 at 3.59, 4 at 3.61 and 4 at 3.66 Å) and 2 Mg at 3.65 Å", "Mg": "3 Ag (2 at 2.79 and 1 at 2.80 Å) and 6 Ba (4 at 3.63 and 2 at 3.65 Å)", "Ag1": "1 Mg at 2.80 Å, 2 Ag at 2.85 Å and 6 Ba (2 at 3.59 and 4 at 3.62 Å)", "Ag2": "1 Mg at 2.79 Å, 2 Ag at 2.83 and 2.85 Å and 6 Ba (4 at 3.61 and 2 at 3.66 Å)"}, "lowest_mixture_of_other_formulas": [{"formula": "BaAg2", "space_group": "P6/mmm", "share_of_atoms": 0.375, "formation_energy_eV_per_atom": -0.291, "structure_is_from": "the Materials Project"}, {"formula": "BaAg", "space_group": "Pnma", "share_of_atoms": 0.333, "formation_energy_eV_per_atom": -0.267, "structure_is_from": "the Materials Project"}, {"formula": "BaMg4Ag2", "space_group": "P4_2/mnm", "share_of_atoms": 0.292, "formation_energy_eV_per_atom": -0.191, "structure_is_from": "Alexandria"}], "energy_above_that_mixture_meV_per_atom": 51}, "structure": {"cell": {"a": 9.1, "b": 9.81, "c": 16.856}, "sites": [["Ba", "8f", 0.25, 0.25, 0.25], ["Ba", "8g", 0.2424, 0, 0], ["Mg", "8i", 0, 0, 0.3338], ["Ag", "8i", 0, 0, 0.1677], ["Ag", "16m", 0, 0.2469, 0.416]], "relaxed_in": "r²SCAN", "before_relaxation": {"source": "a calculated one from the Alexandria database", "space_group": "Fmmm", "cell": {"a": 8.979, "b": 9.915, "c": 17.13}, "sites": [["Ba", "8f", 0.25, 0.25, 0.25], ["Ba", "8g", 0.2428, 0, 0], ["Mg", "8i", 0, 0, 0.3338], ["Ag", "8i", 0, 0, 0.1688], ["Ag", "16m", 0, 0.2456, 0.4157]]}}, "notes_on_the_results": {"notes": ["The BaAg₂ in the mixture lies 7 meV per atom below a measured form, which is in space group Imma (COD 2009180).", "No lower state came from starting with parallel or opposed spins. The first, coarse run had moments, which died in the relaxation."]}, "run_times": {"relaxation_and_ground_state": ["The learned potential PET-MAD, first guess at the structure, which DFT may not use (12 atoms): 18 s on 4 vCPUs (AMD EPYC).", "r²SCAN single point, 6 runs (12 atoms): from 12 s (96 k-points, light settings) to 27 s (96 k-points, spin-polarised, light settings) on 4 vCPUs (AMD EPYC), summing to 2.3 min.", "r²SCAN single point, 5 runs: from 9 s (12 atoms, 243 k-points) to 51 s (24 atoms, 48 k-points, spin-polarised, light settings) on 16 vCPUs, summing to 2.2 min.", "r²SCAN relaxation, 3 runs (12 atoms, 5 steps): from 22 s (243 k-points) to 33 s (128 k-points, spin-polarised) on 16 vCPUs, summing to 80 s.", "r²SCAN single point with band energies (12 atoms, 128 k-points, bands at 110 k-points): 20 s on 16 vCPUs (Intel Xeon).", "Together these used 73 vCPU-minutes."]}}